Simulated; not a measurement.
{"formula": "KMnICl2", "space_group": "P2_1/m", "property": "altermagnetism and spin splitting", "method": {"name": "r²SCAN+U+rVV10 (U = 1.7 eV on Mn)", "program": "dft", "known_error": "Its classing of a given order agreed with a second analysis for all 137 antiferromagnets in our tests, so it is as sure as the calculated order and structure."}, "notes": ["In the calculated order, spins are opposed in half of the Mn–Mn pairs at 3.90 Å and in all at 5.23 Å. The real crystal's pattern can be another.", "The values leave out spin–orbit coupling.", "The remaining notes are on the crystal's structure and ground state.", "In our tests on five chlorides and bromides, the gap in r²SCAN with a U was up to 1.5 eV too narrow.", "With spin–orbit coupling a gap in r²SCAN+U+rVV10 is usually too narrow, so it needn't be nearer the real one than the gap without.", "r²SCAN+U+rVV10 can choose the wrong magnetic order, or give one to a crystal that really has none."], "caution": "The crystal's structure or ground state is in some doubt; see the notes after the results.", "values": {"is_altermagnet": false, "largest_spin_moment_within_a_sphere_μB": 4.33}, "structure": {"cell": {"a": 8.385, "b": 5.226, "c": 7.27, "beta": 92.74}, "sites": [["K", "2e", 0.1619, 0.25, 0.276], ["Mn", "2e", 0.4495, 0.25, 0.8071], ["I", "2e", 0.1248, 0.25, 0.7694], ["Cl", "2e", 0.5256, 0.25, 0.139], ["Cl", "2e", 0.6602, 0.25, 0.609]], "relaxed_in": "r²SCAN+U+rVV10 (U = 1.7 eV on Mn)", "starting_structure": "a calculated one from the Alexandria database"}, "ground_state": {"method": "r²SCAN+U+rVV10", "program": "dft", "energy_above_hull_meV_per_atom": 62, "magnetic_order": "antiferromagnetic"}, "notes_on_the_results": {"notes": ["It isn't an altermagnet, since a translation takes one spin's atoms to the other's, which makes the two spins' bands the same at every k-point. None of the orders that were searched is one.", "The remaining notes are on the crystal's structure and ground state.", "The crystal's relaxation moved far from the starting structure."]}}